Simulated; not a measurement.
{"formula": "ZrNi5", "space_group": "F-43m", "property": "sound speeds, the Debye temperature, and rough estimates of the thermal conductivity", "method": {"name": "Christoffel's equation for sound, starting from the crystal as relaxed in r²SCAN+D4", "program": "dft", "run_in": "r²SCAN+D4", "by_quantity": ["Debye temperature, longitudinal speed of sound, transverse speed of sound: r²SCAN+D4, from the elastic constants"], "in_general": "The elastic constants, from strained cells in the ground state's own method, give the speeds and the Debye temperature. Cahill's model gives the conductivity of a glass, and Slack's formula a rough one for the crystal, with no scattering calculated and the anharmonicity guessed from Poisson's ratio. In our test on 51 measured crystals, with r²SCAN's elastic constants, Slack's was typically off by a factor of 2.6, either way. The ground state's own program gives the stresses. Our own scripts fit the elastic constants to them, and apply the published formulas."}, "values": {"longitudinal_sound_speed_of_a_polycrystal_in_km/s": 6.14, "shear_sound_speed_of_a_polycrystal_in_km/s": 3.37, "Debye_mean_of_the_sound_speeds_in_km/s": 3.76, "highest_sound_speed_in_any_direction_in_km/s": 6.25, "lowest_sound_speed_in_any_direction_in_km/s": 3.17, "acoustic_impedance_of_a_polycrystal_in_MRayl": 53.8, "Debye_temperature_from_the_elastic_constants_in_K": 486, "least_lattice_thermal_conductivity_at_300_K_by_Cahill's_model_in_W/(m_K)": 1.15, "lattice_thermal_conductivity_at_300_K_by_Slack's_formula_in_W/(m_K)": null}, "structure": {"cell": {"a": 6.631}, "sites": [["Zr", "4a", 0, 0, 0], ["Ni", "4c", 0.25, 0.25, 0.25], ["Ni", "16e", 0.6235, 0.6235, 0.6235]], "relaxed_in": "r²SCAN+D4", "starting_structure": "a calculated one from the Materials Project"}, "notes_on_the_results": {"notes": ["Sound, from the elastic constants by the DFT code's r²SCAN+D4: in a polycrystal 6.14 km/s lengthwise and 3.37 in shear, from a bulk modulus of 198 GPa, a shear modulus of 99.6 GPa and a density of 8.76 g/cm³. Its acoustic impedance is 53.8 MRayl.", "The three waves' speeds in km/s are 6.00, 3.51 and 3.51 along a. Over all directions they range from 3.17 to 6.25.", "Debye temperature: 486 K, from a mean speed of 3.76 km/s, which is over the single crystal's directions and weights the slowest waves most.", "Cahill's model gives 1.15 W/(m K) at 300 K for the conductivity that its lattice would have as a glass, which is roughly the least that it could have.", "In r²SCAN+D4 it is a metal, whose electrons carry and scatter heat, so Slack's estimate is left out.", "A scan of these strained cells with the program dftd4 found no sharp step in D4."]}, "run_times": {"this_calculation": ["r²SCAN+D4 relaxation in a fixed cell for the elastic constants, 3 runs (6 atoms, 15×15×15 k-mesh, spin-polarised): from 75 s (3 steps) to 7.8 min (4 steps) on 16 vCPUs (Intel Xeon), summing to 16 min.", "dftd4, D4 dispersion coefficients under strain (6 atoms): 1 s on 4 vCPUs (Intel Xeon).", "Together these used 4.2 vCPU-hours."]}}